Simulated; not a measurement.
{"material": "amorphous SiO₂/largely crystalline HfO₂ with an oxide layer of 75% Sn and 25% Al", "family": "dipole layers between amorphous silica and largely crystalline hafnia", "design": {"dopant": "Sn", "codopant": "Al", "share": 25}, "added_cations_1e14_per_cm2": {"Al": 1.81, "Sn": 5.44}, "method": "Learned potentials made this structure. NEP89 quenched the two films, and PET-MAD relaxed them, and then, with every mass set to 25 u, melted the middle of the stack at 5000 K, held it at 3200 K for 4.5 ps, cooled it to 1400 K in 9 ps and then to 100 K, and relaxed it. r²SCAN at 500 eV (PAW, Γ point, dipole correction) then relaxed it for up to 12 steps, towards 0.12 eV/Å. Atoms tagged 0 stayed where the potentials put them, and those tagged 2 moved as one body. The undoped stacks' and crystalline oxides' values were calculated beforehand in the DFT code, with the same PAW files. A threshold shift is the vacuum step of a blank, which is the same stack with a layer of HfO₂, less this stack's.", "check_against_measurements": "This method missed its check: for six elements, differences between mean shifts were 0.32 V off, where 0.25 was allowed and predicting no change gives 0.44. That supports a large change's direction, and not its size. The other quantities are unchecked. Measured with Al alone, in other stacks: +40 mV for each 10¹⁴/cm² (Suarez-Segovia et al., IEEE Electron Device Letters), and +0.12 V for 0.56 nm of its oxide (Zheng et al., IEEE Transactions on Electron Devices, 2022). No measured shift was compared for Sn.", "limits": "There is no silicon channel, gate metal or fixed charge, and the layer was put at the interface by hand. The potentials have no explicit long-range electrostatics. PET-MAD's energies favour large dipoles more than r²SCAN's do, so it probably exaggerates differences between layers. The slab's free faces can set its gap. The melt's height is fixed by an assumed volume for each oxide, which the added thickness mostly repeats.", "note": "This is one small glass. Its step scatters from glass to glass by 0.6 to 1.2 V, depending on the layer, so only the mean of many is a prediction. A state's shares are as the DFT code divides it among the atoms, and another division would give other shares.", "zero_of_the_shifts": "The blank only adds HfO₂ to HfO₂, which should shift nothing, yet its vacuum step lies 0.26 ± 0.05 V from that of the stack with no layer, for an unknown cause. So the zero of these shifts is unsure by about that much, and those from the blank were mostly more negative than the measured ones.", "threshold_shift_of_all_cells_V": {"mean": 0.015, "standard_error": 0.067, "cells": 117, "mean_from_the_stack_with_no_layer": 0.282}, "left_out_of_the_mean_because": "the gap was under 0.2 eV", "r2SCAN": {"vacuum_step_hafnia_less_silica_eV": -2.098, "slab_gap_eV": 0.011, "highest_filled_state_shares": {"O": 0.72, "Si": 0.02, "Hf": 0.01, "Sn": 0.25, "Al": 0.0}, "lowest_empty_state_shares": {"O": 0.96, "Si": 0.01, "Hf": 0.02, "Sn": 0.01, "Al": 0.01}, "threshold_shift_V": 0.099, "largest_force_left_eV_per_angstrom": 0.083, "dopants": {"Al": {"effective_coordination_number": 3.96, "oxygen_bond_angstrom": 1.777, "share_of_its_oxygens_on_Si": 0.25, "share_of_its_oxygens_on_Hf": 0.5}, "Sn": {"effective_coordination_number": 4.47, "oxygen_bond_angstrom": 2.01, "share_of_its_oxygens_on_Si": 0.22, "share_of_its_oxygens_on_Hf": 0.57}}, "Si_O_Si_bridges": 44, "oxygens_on_one_Si": 8, "O_O_bonds": 0}, "structure_from_the_learned_potentials": {"cell_angstrom": [10.5, 10.5, 29.0], "elements": "O O O O Si O O Si O O O Si O O Si O O Si O O O O O O O O O O Si O Si O Si O O Si O Si O O O O Si O Si O O Si O O Si Si Si O O Si O O O O O Si Si O Si Si O Si Si Si O O O O O O O O O O O Hf Hf O Hf Hf O O O O O O O O O O O O O Hf O Hf O Hf O O O Hf O O O O Hf O O O O O Hf O Hf O Hf Hf Hf Hf Hf Hf Hf Hf O O O Hf Hf O O Hf O O O Hf O Hf Sn Al O O O Sn O Sn Al O Sn O O O O O O O Sn O O O Sn", "tags": "10111101010011110011001101001001100010001001010101010111000000010100100111211111222121211122212122222212121112221111221211211111212212222222111211111111111111111111111", "positions_angstrom": [[1.094, 1.904, 9.818], [8.316, 8.392, 5.389], [3.987, 5.298, 12.059], [0.667, 0.071, 12.254], [0.835, 1.548, 12.868], [8.368, 4.891, 12.746], [6.318, 6.711, 5.21], [3.573, 1.034, 13.612], [1.421, 1.264, 5.464], [6.12, 0.701, 10.431], [6.534, 1.057, 5.889], [5.37, 5.598, 5.902], [4.136, 9.357, 10.057], [4.394, 5.109, 9.474], [8.455, 8.815, 11.418], [1.43, 10.176, 15.85], [9.181, 1.003, 5.53], [1.27, 0.757, 8.761], [8.131, 10.006, 12.406], [5.54, 3.329, 11.127], [0.269, 9.429, 5.665], [5.67, 9.144, 5.697], [7.924, 7.433, 12.102], [1.548, 9.751, 9.367], [2.613, 5.385, 7.505], [6.44, 5.67, 11.011], [7.86, 4.992, 8.066], [8.038, 2.604, 7.247], [5.052, 4.866, 10.943], [3.978, 0.631, 5.665], [2.709, 4.539, 6.121], [8.948, 5.918, 10.228], [2.67, 8.682, 9.929], [3.137, 3.019, 6.418], [5.168, 0.045, 7.962], [8.206, 8.943, 8.289], [10.04, 8.568, 11.149], [0.126, 0.5, 6.048], [1.202, 4.577, 5.529], [2.591, 0.856, 7.834], [0.382, 1.74, 14.402], [9.595, 8.329, 7.711], [6.825, 8.054, 5.972], [3.015, 7.373, 9.007], [2.78, 1.459, 6.333], [3.926, 1.464, 10.112], [8.992, 4.563, 5.727], [7.939, 5.915, 11.558], [10.44, 6.802, 5.736], [4.912, 1.341, 12.742], [10.389, 5.257, 6.21], [0.738, 8.968, 12.136], [3.793, 6.082, 8.346], [0.482, 8.355, 13.6], [9.596, 3.547, 9.649], [5.137, 1.792, 11.219], [3.939, 5.173, 5.233], [8.042, 10.459, 7.724], [7.034, 8.044, 7.601], [0.086, 0.824, 7.66], [4.993, 6.322, 7.303], [9.786, 8.22, 6.095], [7.77, 4.099, 6.717], [7.937, 8.948, 9.859], [9.235, 4.966, 8.936], [4.831, 0.206, 9.527], [6.305, 4.276, 6.058], [5.329, 0.082, 6.34], [0.4, 3.181, 10.542], [7.97, 1.132, 6.612], [10.423, 5.112, 7.844], [2.071, 8.294, 11.406], [9.999, 7.098, 16.319], [4.791, 7.086, 20.194], [5.88, 7.161, 23.735], [9.774, 9.021, 18.168], [5.338, 3.726, 20.065], [2.142, 1.625, 17.78], [7.1, 9.833, 17.816], [4.855, 8.77, 18.288], [8.643, 1.91, 21.973], [1.923, 8.907, 23.362], [4.509, 0.158, 22.262], [7.331, 7.406, 16.727], [9.756, 3.66, 22.262], [5.983, 1.846, 19.594], [5.921, 5.404, 21.779], [2.257, 5.769, 17.944], [7.752, 5.151, 18.479], [9.944, 3.655, 20.031], [8.322, 7.156, 23.788], [3.07, 0.158, 23.786], [3.394, 5.408, 21.974], [10.103, 1.879, 17.988], [0.629, 7.16, 23.734], [2.037, 3.633, 19.84], [5.88, 3.657, 23.737], [0.672, 8.906, 21.777], [3.071, 3.657, 23.79], [1.922, 5.407, 23.362], [8.322, 0.157, 23.786], [7.175, 8.906, 23.363], [8.892, 4.024, 16.028], [1.923, 1.905, 23.362], [2.243, 8.801, 18.213], [0.671, 5.408, 21.776], [10.021, 0.189, 20.123], [8.882, 7.013, 18.12], [6.326, 10.207, 14.715], [3.393, 1.909, 21.973], [8.645, 8.907, 21.973], [8.642, 5.409, 21.972], [6.13, 5.554, 19.62], [4.838, 7.638, 15.601], [2.019, 0.191, 19.863], [7.376, 0.212, 20.084], [8.321, 3.659, 23.789], [5.921, 1.9, 21.78], [3.467, 7.241, 18.605], [0.67, 1.899, 21.778], [3.497, 0.133, 18.317], [7.34, 7.378, 19.559], [7.173, 1.906, 23.364], [1.149, 5.837, 16.307], [0.823, 8.915, 19.646], [1.032, 5.322, 19.685], [1.01, 1.957, 19.571], [10.471, 8.898, 15.425], [4.508, 3.659, 22.266], [8.714, 0.352, 18.542], [3.071, 7.157, 23.787], [5.921, 8.905, 21.779], [7.839, 1.954, 13.79], [9.759, 0.158, 22.26], [7.174, 5.407, 23.364], [3.393, 8.908, 21.972], [0.63, 3.66, 23.732], [4.508, 7.16, 22.263], [5.881, 0.159, 23.735], [0.63, 0.158, 23.734], [10.296, 5.302, 17.999], [6.243, 9.05, 19.694], [1.423, 4.413, 10.712], [9.759, 7.158, 22.26], [5.898, 9.239, 16.295], [2.884, 9.149, 15.32], [8.967, 10.044, 15.198], [2.426, 1.847, 12.711], [4.859, 1.551, 18.087], [7.915, 3.758, 14.333], [3.246, 9.958, 13.787], [9.011, 3.63, 18.0], [7.822, 0.212, 13.989], [2.079, 7.119, 20.091], [2.024, 5.285, 12.458], [6.215, 4.623, 14.946], [5.05, 5.84, 17.922], [3.496, 1.837, 15.022], [4.744, 0.112, 20.158], [10.028, 7.115, 19.984], [10.476, 2.626, 12.007], [3.988, 10.005, 16.413], [1.713, 1.964, 15.857], [1.458, 3.976, 15.837], [2.058, 7.537, 15.63], [7.626, 2.219, 18.465], [5.958, 6.113, 16.115]]}, "structure_after_r2SCAN": {"cell_angstrom": [10.5, 10.5, 29.0], "elements": "O O O O Si O O Si O O O Si O O Si O O Si O O O O O O O O O O Si O Si O Si O O Si O Si O O O O Si O Si O O Si O O Si Si Si O O Si O O O O O Si Si O Si Si O Si Si Si O O O O O O O O O O O Hf Hf O Hf Hf O O O O O O O O O O O O O Hf O Hf O Hf O O O Hf O O O O Hf O O O O O Hf O Hf O Hf Hf Hf Hf Hf Hf Hf Hf O O O Hf Hf O O Hf O O O Hf O Hf Sn Al O O O Sn O Sn Al O Sn O O O O O O O Sn O O O Sn", "tags": "10111101010011110011001101001001100010001001010101010111000000010100100111211111222121211122212122222212121112221111221211211111212212222222111211111111111111111111111", "positions_angstrom": [[1.125, 1.946, 9.793], [8.316, 8.392, 5.389], [4.127, 5.141, 12.104], [0.91, 0.116, 12.101], [0.992, 1.565, 12.779], [8.621, 4.97, 12.583], [6.318, 6.711, 5.21], [3.767, 1.118, 13.454], [1.421, 1.264, 5.464], [6.237, 0.698, 10.373], [6.534, 1.057, 5.889], [5.37, 5.598, 5.902], [4.172, 9.413, 10.083], [4.403, 5.174, 9.526], [8.615, 8.857, 11.358], [1.791, 10.3, 15.705], [9.181, 1.003, 5.53], [1.27, 0.757, 8.761], [8.477, 10.108, 12.327], [5.798, 3.393, 10.948], [0.269, 9.429, 5.665], [5.67, 9.144, 5.697], [8.056, 7.524, 12.105], [1.586, 9.771, 9.402], [2.613, 5.385, 7.505], [6.5, 5.804, 11.066], [7.86, 4.992, 8.066], [8.038, 2.604, 7.247], [5.191, 4.894, 10.907], [3.978, 0.631, 5.665], [2.709, 4.539, 6.121], [8.995, 6.021, 10.15], [2.735, 8.705, 9.894], [3.137, 3.019, 6.418], [5.168, 0.045, 7.962], [8.206, 8.943, 8.289], [10.18, 8.576, 11.041], [0.126, 0.5, 6.048], [1.202, 4.577, 5.529], [2.591, 0.856, 7.834], [0.53, 1.695, 14.318], [9.595, 8.329, 7.711], [6.825, 8.054, 5.972], [3.058, 7.408, 8.974], [2.78, 1.459, 6.333], [4.059, 1.544, 10.097], [8.992, 4.563, 5.727], [8.044, 6.029, 11.492], [10.44, 6.802, 5.736], [5.106, 1.528, 12.659], [10.389, 5.257, 6.21], [0.86, 9.0, 12.038], [3.793, 6.082, 8.346], [0.554, 8.478, 13.518], [9.58, 3.579, 9.714], [5.339, 1.874, 11.103], [3.939, 5.173, 5.233], [8.042, 10.459, 7.724], [7.034, 8.044, 7.601], [0.086, 0.824, 7.66], [4.993, 6.322, 7.303], [9.786, 8.22, 6.095], [7.77, 4.099, 6.717], [7.976, 8.964, 9.868], [9.235, 4.966, 8.936], [4.896, 0.232, 9.517], [6.305, 4.276, 6.058], [5.329, 0.082, 6.34], [0.426, 3.208, 10.513], [7.97, 1.132, 6.612], [10.423, 5.112, 7.844], [2.177, 8.238, 11.376], [10.346, 7.118, 16.013], [5.33, 7.22, 19.823], [6.45, 7.276, 23.38], [10.386, 9.11, 17.72], [5.916, 3.806, 19.711], [2.746, 1.796, 17.566], [7.662, 9.833, 17.486], [5.391, 8.896, 17.934], [9.213, 2.025, 21.617], [2.493, 9.022, 23.006], [5.079, 0.273, 21.907], [7.689, 7.411, 16.386], [10.326, 3.775, 21.907], [6.582, 1.944, 19.246], [6.491, 5.52, 21.424], [2.736, 5.907, 17.536], [8.294, 5.221, 18.216], [10.509, 3.685, 19.623], [8.892, 7.271, 23.432], [3.64, 0.273, 23.43], [3.964, 5.523, 21.618], [10.746, 2.005, 17.436], [1.199, 7.275, 23.378], [2.595, 3.771, 19.534], [6.45, 3.772, 23.382], [1.242, 9.021, 21.421], [3.64, 3.772, 23.434], [2.492, 5.522, 23.006], [8.891, 0.272, 23.43], [7.745, 9.022, 23.007], [9.327, 4.183, 15.725], [2.493, 2.021, 23.006], [2.822, 8.95, 17.837], [1.241, 5.523, 21.42], [10.584, 0.324, 19.683], [9.368, 7.053, 17.861], [6.694, 10.046, 14.413], [3.963, 2.024, 21.618], [9.215, 9.022, 21.617], [9.212, 5.524, 21.616], [6.649, 5.651, 19.318], [5.1, 7.622, 15.5], [2.597, 0.285, 19.575], [7.968, 0.3, 19.694], [8.891, 3.774, 23.434], [6.491, 2.015, 21.424], [4.005, 7.332, 18.217], [1.24, 2.014, 21.422], [4.063, 0.295, 18.035], [7.865, 7.478, 19.228], [7.743, 2.021, 23.008], [1.524, 5.918, 15.969], [1.409, 9.046, 19.286], [1.6, 5.441, 19.34], [1.571, 2.082, 19.278], [10.78, 9.016, 15.393], [5.078, 3.774, 21.91], [9.26, 0.413, 18.102], [3.64, 7.272, 23.432], [6.491, 9.021, 21.424], [8.009, 2.001, 13.713], [10.329, 0.274, 21.905], [7.743, 5.523, 23.008], [3.963, 9.023, 21.617], [1.2, 3.775, 23.376], [5.078, 7.275, 21.907], [6.451, 0.274, 23.38], [1.199, 0.273, 23.378], [10.812, 5.38, 17.681], [6.796, 9.163, 19.371], [1.457, 4.459, 10.658], [10.329, 7.274, 21.905], [6.376, 9.144, 16.07], [3.214, 9.269, 15.109], [9.272, 10.255, 15.232], [2.57, 1.976, 12.674], [5.496, 1.621, 17.709], [8.254, 3.821, 14.132], [3.481, 10.038, 13.544], [9.555, 3.721, 17.666], [8.182, 0.294, 13.893], [2.631, 7.249, 19.701], [2.181, 5.351, 12.3], [6.507, 4.586, 14.709], [5.508, 5.845, 17.656], [3.676, 1.816, 14.926], [5.322, 0.232, 19.797], [10.571, 7.236, 19.603], [10.588, 2.671, 12.01], [4.474, 10.122, 16.073], [1.839, 2.002, 15.796], [1.801, 4.029, 15.483], [2.354, 7.695, 15.329], [8.242, 2.276, 18.094], [6.302, 6.1, 15.839]]}, "run_times": ["melt and quench of 2 cells with the learned potential PET-MAD, 64 runs (167 atoms): 3,048 to 6,376 s each on 4 vCPUs (AMD EPYC, Intel Xeon).", "r²SCAN relaxation, 128 runs (167 atoms): 121 to 1,069 s each on 16 vCPUs (AMD EPYC, Intel Xeon).", "HSE06 single point, 2 runs (167 atoms): 649 to 962 s each on 16 vCPUs (Intel Xeon)."]}